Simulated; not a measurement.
{"formula": "CoMnCrO4", "space_group": "Imma", "property": "relaxed structure and formation energy", "method": {"name": "r²SCAN+U (U = 2.3 eV on Co, 1.7 eV on Mn and 1 eV on Cr)", "program": "dft", "known_error": "On oxides and halides with a U in our tests, it missed measured formation enthalpies by 0.03 eV per atom and volumes by 1% on average. Its competing phases and elements may have used any of our builds. Put on one zero, their energies agreed within 0.13 meV per atom in nine of ten, but about one magnetic run in fifty ended in another state."}, "notes": ["A learned potential took the relaxation's first steps, and DFT finished it. No distortion of lower symmetry was looked for, except any that an order of spins or orbitals brings, so the crystal may be unstable against one.", "The hull is built from a list of measured and predicted phases of these elements, in the same method. Most of those were relaxed by a learned potential and then loosely by DFT, which in a few left the potential's cell as it was.", "The energies of the metals with a U, and of O₂, F₂ and Cl₂, each have a shift that is fitted to measured formation enthalpies.", "A label such as O1 counts that element's sites, in the structure's order.", "The formation energy is relative to Co's fitted energy, Mn's fitted energy, Cr's fitted energy and O₂'s fitted energy.", "Our list of phases has no other structure of this formula, so none was compared.", "The relaxed crystal is itself among the listed phases, one from the Materials Project.", "Its gap is called direct or indirect in the zone of the magnetic cell, which is twice as large as the crystal's primitive cell and folds its bands.", "In our tests on oxides, the gap in r²SCAN with a U missed measured ones by 0.5 eV on average, and was about as often too wide as too narrow.", "r²SCAN+U can choose the wrong magnetic order, or give one to a crystal that really has none."], "caution": "Some of these results are doubtful; see the notes after them.", "values": {"formation_energy_eV_per_atom": -1.909, "energy_above_hull_meV_per_atom": 75, "band_gap_eV": 1.87, "gap_is_direct": false, "least_direct_gap_eV": 1.96, "density_g_per_cm3": 5.29, "volume_Å3_per_atom": 10.31, "magnetic_order": "antiferromagnetic", "kind_of_order_is_decided_in_this_method": true, "net_moment_μB_per_formula_unit": 0.0, "dimensions_of_bonding": 3, "is_polar": false, "nearest_neighbours_Å": {"Co–O": 1.94, "Cr–O": 1.99, "Mn–O": 2.0}, "neighbours": {"Co": "6 O (2 at 1.94 and 4 at 1.95 Å) [CoO₆ octahedron, angles 82 to 98°]", "Mn": "4 O (2 at 2.00 and 2 at 2.03 Å) [MnO₄ tetrahedron]", "Cr": "6 O (4 at 1.99 and 2 at 2.00 Å) [CrO₆ octahedron, angles 81 to 99°]", "O1": "2 Co at 1.95 Å, 1 Cr at 2.00 Å and 1 Mn at 2.03 Å", "O2": "1 Co at 1.94 Å, 2 Cr at 1.99 Å and 1 Mn at 2.00 Å"}, "shortest_distances_of_other_pairs_Å": {"Co–Co": 2.93, "Co–Cr": 2.95, "Cr–Cr": 2.95, "Mn–Cr": 3.44, "Co–Mn": 3.45, "Mn–Mn": 3.6}, "lowest_mixture_of_other_formulas": [{"formula": "CoCr2O4", "space_group": "Fd-3m", "share_of_atoms": 0.5, "formation_energy_eV_per_atom": -2.13, "structure_is_from": "the Materials Project"}, {"formula": "CoMn2O4", "space_group": "I4_1/amd", "share_of_atoms": 0.5, "formation_energy_eV_per_atom": -1.839, "structure_is_from": "the Materials Project"}], "energy_above_that_mixture_meV_per_atom": 75}, "structure": {"cell": {"a": 5.86, "b": 5.899, "c": 8.348}, "sites": [["Co", "4c", 0.25, 0.25, 0.25], ["Mn", "4e", 0, 0.25, 0.6244], ["Cr", "4a", 0, 0, 0], ["O", "8h", 0, 0.0333, 0.2379], ["O", "8i", 0.2253, 0.25, 0.0182]], "relaxed_in": "r²SCAN+U (U = 2.3 eV on Co, 1.7 eV on Mn and 1 eV on Cr)", "before_relaxation": {"source": "a calculated one from the Materials Project", "space_group": "Imma", "cell": {"a": 6.134, "b": 6.139, "c": 8.496}, "sites": [["Co", "4c", 0.25, 0.25, 0.25], ["Mn", "4e", 0, 0.25, 0.6249], ["Cr", "4a", 0, 0, 0], ["O", "8h", 0, 0.0274, 0.2376], ["O", "8i", 0.2212, 0.25, 0.0166]]}}, "notes_on_the_results": {"notes": ["Through its 6 O, Co shares edges with 2 Co and 4 Cr, and corners with 6 Mn. Through its 4 O, Mn shares corners with 6 Co and 6 Cr. Through its 6 O, Cr shares edges with 4 Co and 2 Cr, and corners with 6 Mn.", "In its magnetic order, a distortion shifts atoms by up to 0.01 Å, which is averaged out in the structure that is given.", "Occupations of the d shells' natural orbitals, out of 1 for each spin, with U = 2.3 eV on Co and 1 eV on Cr and 1.7 eV on Mn: Co, majority 1.00 × 2, 0.99, 0.36, 0.31 and minority 1.00 × 2, 0.99, 0.32, 0.29; Mn, majority 0.99 × 2, 0.98 × 3 and minority 0.08 × 3, 0.04, 0.03; Cr, majority 0.98 × 3, 0.31 × 2 and minority 0.24 × 2, 0.09 × 2, 0.08."]}, "run_times": {"relaxation_and_ground_state": ["The learned potential PET-OMat, first guess at the structure, which DFT may not use (14 atoms): 9 s on 4 vCPUs (Intel Xeon).", "r²SCAN+U single point, 13 runs (14 atoms, spin-polarised): from 18 s (4×4×4 k-mesh, light settings) to 64 s (4×4×4 k-mesh) on 4 vCPUs (Intel Xeon), summing to 6.2 min.", "r²SCAN+U single point, 13 runs (spin-polarised, light settings): from 10 s to 69 s (both of those: 14 atoms, 180 k-points) on 16 vCPUs (AMD EPYC), summing to 5.7 min.", "r²SCAN+U search for the lowest filling of the orbitals, 2 runs (14 atoms, 16 k-points, spin-polarised, light settings): 6.0 to 11 min each on 4 vCPUs (Intel Xeon).", "r²SCAN+U relaxation, 6 runs (spin-polarised): from 16 s (14 atoms, 4×4×4 k-mesh, 6 steps) to 2.7 min (28 atoms, 150 k-points, 2 steps) on 16 vCPUs (AMD EPYC), summing to 4.8 min.", "r²SCAN+U single point with band energies, 2 runs (28 atoms, 150 k-points, spin-polarised): 62 s (bands at 30 k-points) and 87 s (bands at 99 k-points) on 16 vCPUs (AMD EPYC).", "Together these used 5.0 vCPU-hours."]}}